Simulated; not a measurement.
{"formula": "C4H5GdN2O7S", "space_group": "P2_1/c", "property": "magnetic ordering temperature, exchange couplings and magnons", "method": {"name": "r²SCAN+rVV10 fit to collinear orders' energies, with a classical Monte Carlo", "program": "The DFT code and UppASD 6.0.2", "known_error": "Our tests had too few crystals with such spins to give its error."}, "notes": ["These values belong to the calculated collinear order, which may well not be the real one, and another order would have others.", "The couplings are from the energies of collinear orders, with the relaxed crystal held. 14 runs were made, in cells of up to 160 atoms. The k-meshes have 6 to 12 points.", "The model leaves out anisotropy, which can hold a collinear order against a small gain.", "The Curie–Weiss temperature is much rougher than an ordering temperature, and can have the wrong sign where couplings compete.", "A coupling's neighbours are the number of such pairs that an atom of its first site has, on average.", "With the same couplings, quantum spins S would have mean-field and Curie–Weiss temperatures (S + 1)/S times as large as these classical ones.", "The model leaves out the spins' dipolar energy, which matters where they order at a few kelvin.", "The remaining notes are on the crystal's structure and ground state.", "The gap in r²SCAN+rVV10 is typically 20 to 30% too narrow, by our tests.", "r²SCAN+rVV10 can choose the wrong magnetic order, or give one to a crystal that really has none."], "caution": "Some of these results are doubtful; see the notes after them.", "values": {"curie_temperature_K": null, "mean_field_temperature_K": null, "curie_weiss_temperature_K": 0.49, "model_keeps_the_order": false, "magnon_bandwidth_meV": null, "mean_spins_with_what_they_induce_μB": {"Gd": 7.0}, "chief_couplings": [{"pair": "Gd–Gd", "distance_Å": 4.12, "neighbours": 1, "J_meV": 0.13}, {"pair": "Gd–Gd", "distance_Å": 6.0, "neighbours": 1, "J_meV": -0.01}, {"pair": "Gd–Gd", "distance_Å": 6.23, "neighbours": 2, "J_meV": 0.0}, {"pair": "Gd–Gd", "distance_Å": 6.48, "neighbours": 2, "J_meV": 0.0}, {"pair": "Gd–Gd", "distance_Å": 6.56, "neighbours": 2, "J_meV": 0.0}]}, "structure": {"cell": {"a": 11.104, "b": 6.478, "c": 12.109, "beta": 107.8}, "sites": [["Gd", "4e", 0.1615, 0.1366, 0.1065], ["C", "4e", 0.2767, 0.2236, 0.8917], ["C", "4e", 0.391, 0.2341, 0.9918], ["C", "4e", 0.4838, 0.7375, 0.9986], ["C", "4e", 0.4927, 0.2277, 0.1745], ["O", "4e", 0.0415, 0.0196, 0.226], ["O", "4e", 0.0514, 0.6807, 0.5104], ["O", "4e", 0.1331, 0.0075, 0.6007], ["O", "4e", 0.178, 0.1562, 0.9121], ["O", "4e", 0.1978, 0.6203, 0.9394], ["O", "4e", 0.2638, 0.7001, 0.6256], ["O", "4e", 0.2824, 0.2194, 0.2942], ["N", "4e", 0.3782, 0.2124, 0.1007], ["N", "4e", 0.4215, 0.7435, 0.8828], ["H", "4e", 0.0365, 0.0593, 0.8085], ["H", "4e", 0.0807, 0.5273, 0.8055], ["H", "4e", 0.327, 0.7236, 0.8474], ["H", "4e", 0.433, 0.7177, 0.0605], ["H", "4e", 0.4826, 0.7203, 0.2328], ["S", "4e", 0.1632, 0.6758, 0.0423]], "relaxed_in": "r²SCAN+rVV10", "starting_structure": "a measured one from the Crystallography Open Database"}, "ground_state": {"method": "r²SCAN+rVV10", "program": "dft", "energy_above_hull_meV_per_atom": 96, "magnetic_order": "ferromagnetic", "kind_of_order_is_decided_in_this_method": false}, "notes_on_the_results": {"notes": ["They are fitted to E = −Σ J e·e over pairs of unit vectors, so a positive J favours parallel spins. There are 7 couplings, out to 7.9 Å, which take in those of longer bonds. Of the couplings, 2 are too small to tell from none, and taken as none. The fit misses the energies by 0.00 meV per spin, where those energies span 0.14 meV per spin.", "All of one atom's couplings add up to: Gd +0.13 meV.", "Cooled in UppASD, the model ends in a spiral or canted state, under 0.01 meV per spin below this order. That gain is 6.0% of the cooled state's energy. In that state the Gd–Gd pairs at 6.23 Å that are parallel in this order have a mean cosine of −1.00, and the Gd–Gd pairs at 6.56 Å that are parallel in this order have a mean cosine of −1.00.", "In a classical Monte Carlo (UppASD) the cooled state orders at 0.02 K, against 0.52 K in mean field. Since that state isn't the collinear order that was calculated, neither of its temperatures is given as a value. In one direction its order has next to no stiffness, since its layers or chains are hardly coupled or since couplings cancel, and a lone layer or chain of such spins never quite orders. So the Monte Carlo's figure is only an estimate: the temperature at which the order spreads across the finite sample that was simulated, or across one of its layers. Whether and where the real crystal orders would depend on its anisotropy and on quantum fluctuations, which are left out.", "The remaining notes are on the crystal's structure and ground state.", "The magnetic order is undecided, since the lowest states are too close to rank with confidence."]}, "run_times": {"this_property": ["r²SCAN+rVV10 single point, 14 runs (spin-polarised): from 20 s (80 atoms, 12 k-points) to 72 s (160 atoms, 6 k-points) on 16 vCPUs, summing to 11 min.", "UppASD, classical Heisenberg Monte Carlo temperature scan with the model's ground state (4 spins and 16 couplings per cell, supercells of some thousands of spins): 98 s on 16 vCPUs (AMD EPYC).", "Together these used 3.3 vCPU-hours."]}}